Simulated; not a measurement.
{"formula": "CH3ClN4O4", "space_group": "P2_1/c", "property": "spin–orbit splittings at the band edges", "method": {"name": "r²SCAN with spin–orbit coupling", "program": "dft", "known_error": "In our tests on 11 semiconductors with no atom heavier than tellurium, r²SCAN's split-off energies were typically 5% under the measured ones (in Carrier and Wei, arXiv:cond-mat/0403409), while its gaps are usually too narrow, and its spin splittings have had only one test against measurement (Sakano et al., arXiv:1205.3005)."}, "notes": ["The bands, and so the gap, were made self-consistent with spin–orbit coupling, with no atom moved.", "The crystal has an inversion, which with time reversal keeps every level twofold, so no band's spins are split.", "Coordinates of k are in the reciprocal axes of the conventional cell.", "The remaining notes are on the crystal's structure and ground state.", "In a crystal of molecules, the gap in r²SCAN+rVV10 was typically 35 to 45% narrower than by G₀W₀ in our tests."], "structure": {"cell": {"a": 4.814, "b": 7.301, "c": 15.54, "beta": 104.17}, "sites": [["C", "4e", 0.0855, 0.2153, 0.1175], ["H", "4e", 0.129, 0.7225, 0.4238], ["H", "4e", 0.134, 0.5566, 0.6673], ["H", "4e", 0.2654, 0.0198, 0.6118], ["N", "4e", 0.2168, 0.0715, 0.1605], ["N", "4e", 0.2786, 0.1529, 0.634], ["N", "4e", 0.488, 0.1149, 0.2018], ["N", "4e", 0.4743, 0.7168, 0.8146], ["Cl", "4e", 0.292, 0.2272, 0.408], ["O", "4e", 0.1081, 0.2405, 0.8198], ["O", "4e", 0.2095, 0.058, 0.4431], ["O", "4e", 0.2622, 0.1214, 0.9648], ["O", "4e", 0.4115, 0.7141, 0.0977]], "relaxed_in": "r²SCAN+rVV10", "starting_structure": "a measured one from the Crystallography Open Database"}, "values": {"r²SCAN_gap_without_the_coupling_eV": 4.74, "r²SCAN_gap_with_the_coupling_eV": 4.74, "valence_top_at": "near k = (0.48, 0.21, −0.6)", "conduction_bottom_at": "near k = (0, 0.08, 0)", "valence_spin_splitting_meV": 0, "valence_spin_splitting_coefficient_α_eV_Å": 0, "conduction_spin_splitting_meV": 0, "conduction_spin_splitting_coefficient_α_eV_Å": 0}, "ground_state": {"method": "r²SCAN+rVV10", "program": "dft", "energy_above_hull_meV_per_atom": 684, "magnetic_order": "none"}, "notes_on_the_results": {"notes": ["Without the coupling, neither edge is a threefold level that lies clear of the other bands, so no split-off energy is given.", "The remaining notes are on the crystal's structure and ground state.", "Its volume ends 5% smaller than in the measured structure from which it began. The calculation leaves out thermal and zero-point expansion."]}, "run_times": {"this_property": ["r²SCAN single point, 2 runs (52 atoms): 9 s (24 k-points) and 16 s (72 k-points) on 16 vCPUs (Intel Xeon).", "r²SCAN single point with band energies, 2 runs (52 atoms, 24 k-points): 20 s (bands at 19 k-points) and 28 s (bands at 37 k-points) on 16 vCPUs (Intel Xeon).", "r²SCAN+SOC single point with band energies (52 atoms, 24 k-points, with a search for the band edges over many further k-points): 44 s on 16 vCPUs (Intel Xeon).", "Together these used 31 vCPU-minutes."]}}